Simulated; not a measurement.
{"property": "formation energy and charge levels of a defect in a 2D semiconductor or insulator", "host": "monolayer WSe₂ (2H)", "formula": "WSe2", "defect": "an adatom of Pb", "symbol": "Pb_ad", "series": ["Adatoms on monolayer WSe₂, with what is put in changing", "Monolayers with Pb as an adatom, with the host changing"], "method": "Plane-wave PAW DFT in our DFT code, on a free-standing monolayer that repeats only in its plane, with no symmetry and no vibrations. r²SCAN+rVV10 made 94 rough relaxations in a cell of 48 sites at one k-point, from different sites, remade bonds, random moves and net spins, and from the lowest neutral shapes among 120 relaxations in a learned potential. The search had no starts from the learned potential PET-MAD. In 3,051 other cases its starts gave a neutral form over 0.1 eV (4% of a typical gap) below the other first starts' in 1.0%, and such a form of another defect in 2.4%. That test covered only neutral states. r²SCAN+rVV10 relaxed the lowest few at each charge in the main cell of 108 sites at Γ, and HSE06, which has no dispersion here, relaxed the lowest few of those, and each charge's shape at the next. r²SCAN+rVV10 also tried HSE06's lowest. rev-vdW-DF2 relaxed only r²SCAN+rVV10's lowest, or failing that HSE06's. Each of these three functionals has its own lattice, which is held. Forces were brought under 0.025 eV/Å. The charges from −2 to +2 were tried. The screened hybrid is a single point on HSE06's structure. It is r²SCAN with a share of exact exchange that follows the sheet's calculated screening, from 6% at short range to 100% at long range. Spin–orbit coupling is only in the values that name it, which are single points with any moment along the normal. Each listed charge's lowest state in the main cell was tested by our DFT code's search for lower electronic states. A charged cell is corrected to a lone defect by our own form of the dielectric-slab correction (after Komsa and others, Phys. Rev. X 4, 031044), with r²SCAN+rVV10's static polarisabilities and the far atoms' potentials.", "lab_check_and_known_error": "This kind missed its lab check for levels, sites and ionisation energies, and passed it for the type of doping. The levels were measured by tunnelling in Mo and W dichalcogenides on substrates, while these sheets are free, and are themselves uncertain by 0.1 to 0.35 eV. With spin–orbit shifts added, HSE06's one-electron levels missed 21 measured depths by 0.30 eV on average (14% of the gap, against a mark of 10%), mostly by being shallower, and ordered 87% of clearly different pairs rightly. Its charge transition levels missed 12 by 0.29 eV (15%), the screened hybrid's by 0.27 (14%), and both ordered only 55% rightly. HSE06 had the measured type of doping in 24 of 26 cases, and the site, shape or spin in 10 of 14, some of them measured on thicker crystals, and two hosts' ionisation energies missed by 3% on average. Before doubtful measurements were set aside those were 25 of 29, 10 of 15 and, for three hosts, 6%. No formation energy was checked against a measurement. In r²SCAN+rVV10, and mostly in Mo and W dichalcogenides, a cell about twice as large moved formation energies and levels by 0.02 eV on average (under 1% of the mean energy or gap), though a shallow carrier's can move by 0.2. In that functional VASP repeated 49 formation energies to 0.02 eV on average (0.7% of their mean size), and 99 levels to under 0.01 eV (0.3% of the gap). In 59 cases from across this kind, a search with three times the starts found an HSE06 state that was over 0.1 eV lower (4% of a typical gap) at 10 of 195 charges, by up to 0.85 eV, though at none in a Mo or W dichalcogenide.", "definitions": "A defect counts as named while its guests stay near their sites and no other atom leaves its own by most of a bond. Other defects of the same atoms, such as swaps, weren't searched in full. Charge transition levels are thermodynamic, between the lowest shapes and spins found at each charge, and include the weakly screened energy of charging a sheet in vacuum. Of the band gaps, only the screened hybrid's and G₀W₀'s have that energy too, so a level just beyond another method's edge (a negative depth) can be inside a free sheet's gap. The screened hybrid's depths can be a few tenths of an eV too large, as its gap is mostly wider than G₀W₀'s and lacks spin–orbit coupling. A substrate or a dielectric would narrow the gap, and make donors and acceptors shallower. A carrier spreads over the cell if its mean weight on the outer half of the atoms is over 60% of that on all. A charge that is only such a carrier isn't counted, and a method that doesn't hold a charge has no value for its levels. A defect that is positive at mid-gap acts as a donor, and one that is negative as an acceptor, while a neutral one may still be a deep trap. There two charges are given where a level lies within 0.1 eV, and a neutral defect's spread carrier counts as given up. The screening length is 2π times the in-plane polarisability. One-electron levels are Kohn–Sham eigenvalues above that method's valence band, aligned by the far atoms with no charge correction. They're among the ten bands on either side of the last filled one, less those that spread over the cell. Without spin or spin–orbit coupling each holds two electrons. HSE06's solid reservoirs have r²SCAN+rVV10's cells, which are scaled to its own minimum unless they hold layers, chains or molecules. In a limit that is rich in one of the host's elements, the monolayer sets the other's, and no further compound is considered. A method in which the monolayer is unstable against its elements has no such limits. Heights count from the bent sheet, and nearest atoms are in Å from the defect's middle, with z along the normal. Moments are Hirshfeld's. A small v is a vacancy.", "notes": ["Pb_ad(0) ended with other moments in r²SCAN+rVV10 with spin–orbit coupling than it started with.", "At the charge -1, r²SCAN+rVV10 didn't hold a further electron at the defect.", "In r²SCAN+rVV10 the level to the charge -2 lies well inside the conduction band, and isn't listed."], "host_values": {"lattice_constants_Å": {"HSE06": [3.287], "r²SCAN+rVV10": [3.299], "rev-vdW-DF2": [3.304]}, "bonds_in_HSE06_Å": {"W–Se": [2.52]}, "band_gap_eV": {"HSE06": 2.08, "screened hybrid": 2.58, "r²SCAN+rVV10": 1.7, "rev-vdW-DF2": 1.6, "r²SCAN+rVV10 with spin–orbit coupling": 1.41, "G₀W₀ from r²SCAN, on HSE06's structure": 2.35}, "valence_band_from_the_vacuum_eV": {"HSE06": -5.47, "screened hybrid": -5.77, "r²SCAN+rVV10": -5.34, "rev-vdW-DF2": -5.31, "r²SCAN+rVV10 with spin–orbit coupling": -5.09}, "static_screening_length_in_r²SCAN+rVV10_Å": 44.1, "formation_energy_eV_per_formula_unit": {"HSE06": -1.94, "r²SCAN+rVV10": -1.62, "rev-vdW-DF2": -1.48}}, "formation_energy_when_neutral_eV": {"from fcc Pb": {"HSE06": 2.22, "r²SCAN+rVV10": 2.18, "rev-vdW-DF2": 2.2}}, "energy_released_as_the_free_neutral_atom_joins_the_sheet_eV": {"HSE06": 0.56, "r²SCAN+rVV10": 0.92, "rev-vdW-DF2": 0.95}, "charge_with_the_Fermi_level_at_mid_gap": {"HSE06": "0", "screened hybrid": "0", "r²SCAN+rVV10": "0", "rev-vdW-DF2": "0"}, "charges_stable_within_the_gap": {"HSE06": [1, 0], "screened hybrid": [1, 0]}, "charge_transition_levels": [{"transition": "(+2/+1)", "from_the_vacuum_eV": {"HSE06": -5.86, "screened hybrid": -5.92, "r²SCAN+rVV10": -5.88, "rev-vdW-DF2": -5.87, "r²SCAN+rVV10 with spin–orbit coupling": -6.08}, "above_the_valence_band_eV": {"HSE06": -0.38, "screened hybrid": -0.15, "r²SCAN+rVV10": -0.54, "rev-vdW-DF2": -0.55, "r²SCAN+rVV10 with spin–orbit coupling": -0.99}, "below_the_conduction_band_eV": {"HSE06": 2.46, "screened hybrid": 2.73, "r²SCAN+rVV10": 2.24, "rev-vdW-DF2": 2.15, "r²SCAN+rVV10 with spin–orbit coupling": 2.4}}, {"transition": "(+1/0)", "from_the_vacuum_eV": {"HSE06": -4.71, "screened hybrid": -4.79, "r²SCAN+rVV10": -4.78, "rev-vdW-DF2": -4.84, "r²SCAN+rVV10 with spin–orbit coupling": -4.86}, "above_the_valence_band_eV": {"HSE06": 0.76, "screened hybrid": 0.97, "r²SCAN+rVV10": 0.56, "rev-vdW-DF2": 0.48, "r²SCAN+rVV10 with spin–orbit coupling": 0.23}, "below_the_conduction_band_eV": {"HSE06": 1.31, "screened hybrid": 1.6, "r²SCAN+rVV10": 1.14, "rev-vdW-DF2": 1.12, "r²SCAN+rVV10 with spin–orbit coupling": 1.18}}], "agreement_of_the_methods": "HSE06, r²SCAN+rVV10 and rev-vdW-DF2 agree on the sign of the formation energy from the elements, and span 0.04 eV, or 2% of the largest. HSE06, screened hybrid, r²SCAN+rVV10 and rev-vdW-DF2 agree on its charge at mid-gap. From the vacuum, the 4 functionals' (+2/+1) levels span 0.06 eV, or 3% of HSE06's gap. From the vacuum, the 4 functionals' (+1/0) levels span 0.13 eV, or 6% of HSE06's gap.", "states": [{"charge": 2, "method": "HSE06", "net_spin_μB": 0, "structure": "One Pb lies 2.00 Å beyond the sheet's outer plane of atoms, in line with a site of W along the normal, with 3 Se at 2.82 Å and 1 W at 3.60 Å.", "Bader_charges_e": ["Pb +1.09"], "one_electron_levels_in_the_gap_eV": {"HSE06": ["1.28 (×2): empty, 47% on Pb, 28% on Se, 25% on W", "1.61: empty, 39% on W, 36% on Pb, 25% on Se"], "r²SCAN+rVV10 with spin–orbit coupling": ["0.26 (×2): empty", "1.10 (×2): empty", "1.19 (×2): empty", "1.40 (×2): empty"]}, "charge_correction_eV": 3.44, "nearest_atoms": ["Pb 0.00 0.00 3.71", "Se 0.00 2.00 1.72", "Se -1.73 -1.00 1.72", "Se 1.73 -1.00 1.72", "W 0.00 0.00 0.11"]}, {"charge": 1, "method": "HSE06", "net_spin_μB": 1, "structure": "One Pb lies 2.39 Å beyond the sheet's outer plane of atoms, bridging two atoms, with 2 Se at 2.91 Å.", "largest_moments_μB": ["Pb 0.78"], "Bader_charges_e": ["Pb +0.69"], "one_electron_levels_in_the_gap_eV": {"HSE06": ["0.21: up, filled, 66% on Pb, 18% on Se, 16% on W", "1.56: up, empty, 38% on Pb, 33% on W, 29% on Se", "1.63: up, empty, 56% on Pb, 24% on Se, 20% on W", "1.67: down, empty, 40% on Pb, 30% on Se, 30% on W", "1.76: down, empty, 39% on Pb, 32% on W, 28% on Se", "1.85: down, empty, 47% on Pb, 27% on Se, 25% on W"], "r²SCAN+rVV10 with spin–orbit coupling": ["0.46: empty", "1.01: empty", "1.27: empty", "1.32: empty"]}, "charge_correction_eV": 0.92, "nearest_atoms": ["Pb 0.00 0.00 4.06", "Se -0.88 -1.40 1.66", "Se 0.77 1.46 1.66", "Se 2.45 -1.41 1.67", "Se -2.53 1.46 1.68"]}, {"charge": 0, "method": "HSE06", "net_spin_μB": 2, "structure": "One Pb lies 2.80 Å beyond the sheet's outer plane of atoms, in line with a site of Se along the normal, with 1 Se at 2.83 Å.", "largest_moments_μB": ["Pb 1.53", "Se 0.07", "W 0.06", "W 0.06", "W 0.06"], "Bader_charges_e": ["Pb +0.16"], "one_electron_levels_in_the_gap_eV": {"HSE06": ["1.03 (×2): up, filled, 74% on Pb, 16% on Se, 10% on W"], "r²SCAN+rVV10 with spin–orbit coupling": ["0.71 (×2): filled"]}, "nearest_atoms": ["Pb 0.00 0.00 4.46", "Se 0.00 0.02 1.63", "Se 1.64 -2.83 1.66", "Se -1.64 -2.83 1.66", "Se 3.29 0.02 1.66", "Se -3.29 0.02 1.66", "Se 1.64 2.86 1.66", "Se -1.65 2.86 1.66"]}], "lowest_neutral_shapes_of_the_search": [{"method": "r²SCAN+rVV10, roughly, in the small cell", "above_the_lowest_eV": 0.0, "net_spin_μB": 2, "structure": "One Pb lies 2.76 Å beyond the sheet's outer plane of atoms, in line with a site of Se along the normal, with 1 Se at 2.79 Å."}, {"method": "r²SCAN+rVV10, roughly, in the small cell", "above_the_lowest_eV": 0.42, "net_spin_μB": 0, "structure": "One Pb lies 2.34 Å beyond the sheet's outer plane of atoms, bridging two atoms, with 2 Se at 2.84 Å."}], "run_times": ["r²SCAN+rVV10 single point in our DFT code (48 atoms): 18 s on 4 vCPUs (AMD EPYC).", "r²SCAN+rVV10 rough relaxations of the search, up to eight in turn, in our DFT code, 20 runs (49 atoms): 156 to 5,133 s each on 4 vCPUs (AMD EPYC 9755).", "relaxations with a learned potential, and not DFT (49 atoms): 5 s on one shared H100.", "r²SCAN+rVV10 single point in our DFT code, 5 runs (108 to 109 atoms): 36 to 193 s each on 16 vCPUs (AMD EPYC, AMD EPYC 9755).", "r²SCAN+rVV10 relaxation in our DFT code, 10 runs (109 atoms): 132 to 856 s each on 16 vCPUs (AMD EPYC 9755, Intel Xeon 6975P-C).", "HSE06 single point in our DFT code (108 atoms): 14 s on one H200.", "HSE06 relaxation in our DFT code, 7 runs (109 atoms): 12 to 44 s each on one H100.", "HSE06 search for a lower electronic state in our DFT code, 3 runs (109 atoms): 38 to 52 s each on one H100.", "r²SCAN+rVV10 search for a lower electronic state in our DFT code, 3 runs (109 atoms): 384 to 738 s each on 16 vCPUs (AMD EPYC 9755, Intel Xeon 6975P-C).", "screened hybrid single point in our DFT code (108 atoms): 24 s on one H100.", "screened hybrid single point with a search for a lower electronic state in our DFT code, 3 runs (109 atoms): 47 to 104 s each on one H100.", "rev-vdW-DF2 single point in our DFT code (108 atoms): 27 s on 16 vCPUs (AMD EPYC).", "rev-vdW-DF2 relaxation with a search for a lower electronic state in our DFT code, 3 runs (109 atoms): 97 to 337 s each on 16 vCPUs (AMD EPYC 9755).", "r²SCAN+rVV10 spin–orbit single point in our DFT code (108 atoms): 14 s on one H100.", "r²SCAN+rVV10 spin–orbit single point with a search for a lower electronic state in our DFT code, 3 runs (109 atoms): 27 to 74 s each on one H100."]}